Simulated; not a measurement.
{"formula": "Sc5O5N", "space_group": "C2/m", "property": "relaxed structure and formation energy", "method": {"name": "r²SCAN", "program": "dft", "known_error": "On oxides and halides in our tests, it missed measured formation enthalpies by 0.07 eV per atom and volumes by 1% on average. Its competing phases and elements may have used any of our builds. Put on one zero, their energies agreed within 0.13 meV per atom in nine of ten, but about one magnetic run in fifty ended in another state."}, "notes": ["A learned potential took the relaxation's first steps, and DFT finished it. No distortion of lower symmetry was looked for, except any that an order of spins or orbitals brings, so the crystal may be unstable against one.", "The hull is built from a list of measured and predicted phases of these elements, in the same method. Most of those were relaxed by a learned potential and then loosely by DFT, which in a few left the potential's cell as it was.", "In our tests the cohesive energies of 22 transition metals missed by 0.4 eV per atom on average, and a compound carries its elements' errors in proportion.", "The states at the Fermi level are averaged over about 0.1 eV.", "A label such as Sc1 counts that element's sites, in the structure's order.", "The formation energy is relative to hcp Sc (ferromagnetic in r²SCAN, unlike the real metal; the moments lower that metal by about 40 meV per Sc atom), O₂ molecules and N₂ molecules.", "Our list of phases has no other structure of this formula, so none was compared."], "structure": {"cell": {"a": 9.942, "b": 4.349, "c": 6.236, "beta": 108.57}, "sites": [["Sc", "2a", 0, 0, 0], ["Sc", "4i", 0.3363, 0, 0.6651], ["Sc", "4i", 0.3462, 0, 0.1786], ["O", "2d", 0, 0.5, 0.5], ["O", "4i", 0.1769, 0, 0.8512], ["O", "4i", 0.1779, 0, 0.3269], ["N", "2b", 0, 0.5, 0]], "relaxed_in": "r²SCAN", "before_relaxation": {"source": "a calculated one from the Alexandria database", "space_group": "C2/m", "cell": {"a": 9.999, "b": 4.388, "c": 6.281, "beta": 108.74}, "sites": [["Sc", "2a", 0, 0, 0], ["Sc", "4i", 0.3358, 0, 0.6656], ["Sc", "4i", 0.3463, 0, 0.1786], ["O", "2d", 0, 0.5, 0.5], ["O", "4i", 0.1768, 0, 0.8509], ["O", "4i", 0.1776, 0, 0.3267], ["N", "2b", 0, 0.5, 0]]}}, "values": {"formation_energy_eV_per_atom": -3.297, "energy_above_hull_meV_per_atom": 47, "cohesive_energy_eV_per_atom": 6.85, "band_gap_eV": 0.0, "states_at_fermi_level_per_eV_per_atom": 0.25, "unenhanced_sommerfeld_coefficient_mJ_per_K2_per_mol_of_atoms": 0.6, "density_g_per_cm3": 4.14, "volume_Å3_per_atom": 11.62, "magnetic_order": "none", "dimensions_of_bonding": 3, "is_polar": false, "nearest_neighbours_Å": {"Sc–O": 2.1, "Sc–N": 2.16}, "neighbours": {"Sc1": "2 N at 2.17 Å and 4 O at 2.23 Å [ScN₂O₄ octahedron, angles 83 to 97°]", "Sc2": "5 O (2 at 2.18, 2 at 2.19 and 1 at 2.24 Å) and 1 N at 2.20 Å [ScO₅N octahedron, angles 86 to 95°]", "Sc3": "5 O (1 at 2.10, 1 at 2.15 and 3 at 2.19 Å) and 1 N at 2.16 Å [ScO₅N octahedron, angles 84 to 96°]", "O1": "4 Sc (2 at 2.10 and 2 at 2.19 Å)", "O2 and O3": "5 Sc at 2.15 to 2.24 Å", "N": "6 Sc (2 at 2.16, 2 at 2.17 and 2 at 2.20 Å)"}, "shortest_distances_of_other_pairs_Å": {"Sc–Sc": 2.99}, "lowest_mixture_of_other_formulas": [{"formula": "Sc2O3", "space_group": "Ia-3", "share_of_atoms": 0.606, "formation_energy_eV_per_atom": -3.857, "structure_is_from": "the Materials Project"}, {"formula": "Sc2ON", "space_group": "R-3m", "share_of_atoms": 0.364, "formation_energy_eV_per_atom": -2.767, "structure_is_by_analogy": true}, {"formula": "Sc", "share_of_atoms": 0.03}], "energy_above_that_mixture_meV_per_atom": 47}, "notes_on_the_results": {"notes": ["Through its 4 O and 2 N, Sc1 shares edges with 10 Sc, and corners with 6 Sc (Sc–N/O–Sc 174 to 180°). Through its 5 O and 1 N, Sc2 shares edges with 9 Sc, and corners with 6 Sc (Sc–O/N–Sc 171 to 180°). Through its 5 O and 1 N, Sc3 shares edges with 10 Sc, and corners with 4 Sc (Sc–O/N–Sc 167 to 180°).", "The relaxed crystal is itself among the listed phases, one from Alexandria.", "No lower state came from starting with parallel spins."]}, "run_times": {"relaxation_and_ground_state": ["The learned potential PET-MAD, first guess at the structure, which DFT may not use (11 atoms): 17 s on 4 vCPUs (AMD EPYC).", "r²SCAN single point, 4 runs (11 atoms): from 9 s (180 k-points, light settings) to 18 s (180 k-points, spin-polarised, light settings) on 4 vCPUs (AMD EPYC), summing to 55 s.", "r²SCAN single point (11 atoms, 784 k-points): 10 s on 16 vCPUs (AMD EPYC).", "r²SCAN relaxation, 2 runs (11 atoms): 9 s (288 k-points, 5 steps) and 15 s (784 k-points, 4 steps) on 16 vCPUs (AMD EPYC).", "r²SCAN single point with band energies (11 atoms, 405 k-points, bands at 463 k-points): 11 s on 16 vCPUs (AMD EPYC).", "Together these used 17 vCPU-minutes."]}}